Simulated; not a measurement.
{"formula": "Rb2SrCr2O8", "space_group": "R-3m", "property": "effective masses", "method": {"name": "r²SCAN without spin–orbit coupling or phonons, as the bare bands' conductivity masses, averaged over each edge's carriers at 300 K", "program": "The DFT code and BoltzTraP2 26.3.1"}, "notes": ["A carrier's mass is the harmonic mean over directions.", "The distance to the next band is the least at one k-point, among the states within 0.1 eV of the edge.", "Values are capped at 50 mₑ. A heavier mass is only rough, and the interpolation's noise can make it far too light.", "Coordinates of k are in the reciprocal axes of the conventional cell.", "The remaining notes are on the crystal's structure and ground state.", "In a chromate or an alkali metal's vanadate, the gap in r²SCAN can be too wide, as four were by 15 to 23% in our tests."], "caution": "Some of these results are doubtful; see the notes after them.", "values": {"electron_mass_mₑ": 4.7, "electron_masses_by_direction_mₑ": {"in the ab plane": 4.5, "along c": 5.0}, "electron_density_of_states_mass_mₑ": 7.9, "effective_density_of_conduction_states_at_300_K_per_cm3": 5.6e+20, "conduction_bottom_at": "zone-boundary point k = (0.5, 0, 0.5)", "distance_to_the_next_conduction_band_eV": 0.11, "hole_mass_mₑ": 3.5, "hole_masses_by_direction_mₑ": {"in the ab plane": 2.4, "along c": "over 50"}, "hole_density_of_states_mass_mₑ": 5.1, "effective_density_of_valence_states_at_300_K_per_cm3": 2.9e+20, "valence_top_at": "Γ", "distance_to_the_next_valence_band_eV": 0.01}, "structure": {"cell": {"a": 5.718, "c": 21.949}, "sites": [["Rb", "6c", 0, 0, 0.1984], ["Sr", "3a", 0, 0, 0], ["Cr", "6c", 0, 0, 0.3974], ["O", "6c", 0, 0, 0.3235], ["O", "18h", 0.1572, 0.8428, 0.5782]], "relaxed_in": "r²SCAN", "starting_structure": "a calculated one from the Materials Cloud three-dimensional crystals database, as copied in the data set Massive Atomic Diversity"}, "ground_state": {"method": "r²SCAN", "program": "dft", "energy_above_hull_meV_per_atom": 0, "magnetic_order": "none"}, "notes_on_the_results": {"notes": ["Holes, whose edge lies at Γ: 2.41 mₑ in the ab plane and 65 along c, with a harmonic mean of 3.54. Their density-of-states mass, with all bands and valleys, is 5.12 mₑ. At the edge's own wavevector, the next band lies 0.06 eV lower. Among the states within 0.1 eV of the edge, that vertical distance falls to about 0.01 eV."], "on_the_method": {"known_error": "We have no test on bands as narrow as its electrons' and holes', whose masses depend strongly on the functional, and whose real carriers often hop as small polarons."}}, "run_times": {"this_property": ["r²SCAN single point with band energies, 2 runs (13 atoms, 50 k-points): 6 s (bands at 14 k-points) and 8 s (bands at 32 k-points) on 4 vCPUs (AMD EPYC).", "r²SCAN single point with band energies, 3 runs (13 atoms, 50 k-points): from 8 s (bands at 213 k-points) to 12 s (bands at 320 k-points) on 16 vCPUs (AMD EPYC), summing to 28 s.", "BoltzTraP2, band interpolation and Boltzmann transport (13 atoms, 10 bands, 219 irreducible k-points): 9 s on 4 vCPUs (AMD EPYC).", "Together these used 9.0 vCPU-minutes."]}}